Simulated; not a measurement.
{"reaction": "Ti(iPr)4 → TiH(iPr)3 + propene", "what": "β-Hydride elimination from iPr in tetraisopropyltitanium, in the gas", "ligands": {"iPr": "isopropyl"}, "about": "Each species is calculated as one uncharged molecule in vacuum, in its lowest form found, whatever its form in a real solid, liquid or vapour. Molecules are chosen to fill series, and some have never been made.", "series": ["β-Hydride elimination from iPr in M(iPr)4, in the gas", "β-Hydride elimination from X in TiX4, in the gas", "β-Hydride elimination from iPr in Ti(iPr)Z3, in the gas"], "method": {"program": "The DFT code, in Gaussian basis sets, with all electrons and scalar relativity (X2C).", "structures": "Shapes, conformers and spins were searched with the learned potential OrbMol-v2. The lowest few of each spin were then relaxed in PBE0-D3(BJ), which also gave the harmonic vibrations. That used x2c-TZVPPall on C and H, and the energies' basis on other atoms.", "energies": "Single points on those structures, each with a search for lower electronic states, in x2c-TZVPPall (quadruple zeta from K on) with added diffuse functions, and with no counterpoise correction. Open shells are unrestricted, and so is a singlet where that lowers it. Each species has the spin that is lowest in ωB97M-V, which is the main method. ωB97M(2) is a double hybrid.", "CCSD(T)": "On restricted Hartree–Fock orbitals, in x2c-TZVPPall, plus MP2's change on going to x2c-QZVPPall with added diffuse functions. Hf to Hg instead have cc-pwCVTZ-PP and cc-pwCVQZ-PP, with core potentials. The valence is correlated, with any shells just under it, and the rest is frozen. It isn't extrapolated to a complete basis.", "thermal_terms": "An ideal gas at 1 bar, of rigid rotors with PBE0-D3(BJ)'s unscaled harmonic vibrations. The entropy of modes under about 100 cm⁻¹ is damped by Grimme's formula. Only one conformer counts, so entropies and free energies of floppy molecules are rough. All the methods share these terms, and the spin–orbit shift.", "charges_and_bond_orders": "Intrinsic charges and spin populations come from the DFT code's own form of intrinsic atomic orbitals, and bond orders are Wiberg–Mayer indices in similar orbitals.", "spin_orbit_coupling": "Only degenerate radicals' first-order lowering is counted, from their PBE0 orbitals, or for a free atom from the DFT code's built-in PBE atom."}, "check_against_measurements": "This kind of step is unchecked, as the check had no such case. On 16 measured enthalpies of reductive elimination (of H2, CH4, SiH4 or a halogen, mostly from groups 13 and 14), ωB97M-V is off by a mean of 11 kJ/mol (3.7%), and passes the marks that were set beforehand.", "check_of_the_search": "Of 139 random reactions that were searched again, with 2.5 times the effort and other random starts, 0 of 263 species and 2 of 32 saddles came out over 4 kJ/mol lower. The largest fall in a barrier was 41 kJ/mol (13%). The reaction enthalpies moved by a mean of 0.1 kJ/mol (0.04%). That leaves out 1 whose repeat hadn't ended.", "products_less_reactants": {"enthalpy_at_298_K_kJ_per_mol": {"ωB97M-V": 113.3, "PBE0-D3(BJ)": 128.5, "r²SCAN-D4": 121.9, "ωB97M(2)": 118.7, "CCSD(T)": 117.8}, "agreement": "The 5 values agree on its sign. They span 15 kJ/mol, or 13% of ωB97M-V's.", "its_parts_kJ_per_mol": {"ωB97M-V electronic energy": 129.8, "spin–orbit shift": 0.0, "PBE0-D3(BJ) zero-point energy": -17.0, "heating to 298 K": 0.5}, "PBE0-D3(BJ)_entropy_at_298_K_J_per_mol_K": 188, "ωB97M-V_Gibbs_energy_at_1_bar_kJ_per_mol": {"298 K": 57, "500 K": 18, "700 K": -21}, "D3(BJ)_dispersion's_part_of_PBE0's_value_kJ_per_mol": 22.5}, "barrier": {"path": "One step, in the reactant's spin, in which a hydrogen moves from the ligand's β carbon to the centre, through a four-membered ring. No other mechanism was searched, and one may be faster.", "search": "It's the lowest found in 40 tries with the learned potential OrbMol-v2, refined in PBE0-D3(BJ). It was followed downhill to both sides in PBE0-D3(BJ) too. ", "check_against_measurements": "This reaction counts as unchecked, as the check had too few cases like it. A check on 9 measured activation energies (of β-hydride elimination from alkyls of B, Al and Ga, and of the decay of SiH4, Si2H6 and GeH4) missed its marks, as only 5 gave a saddle in PBE0. With ωB97M-V added for such saddles, 9 of the same cases give one, and ωB97M-V is off by a mean of 10 kJ/mol (6.3%), and most on Si2H6, whose saddle lies under its products. Its changes between like molecules are 83% off, and too few are clear for a verdict.", "from_the_separate_reactants_to_the_saddle_without_tunnelling": {"enthalpy_at_298_K_kJ_per_mol": {"ωB97M-V": 114.1, "PBE0-D3(BJ)": 122.5, "r²SCAN-D4": 119.3, "ωB97M(2)": 114.4, "CCSD(T)": 112.6}, "agreement": "The 5 values agree on its sign. They span 10 kJ/mol, or 9% of ωB97M-V's.", "its_parts_kJ_per_mol": {"ωB97M-V electronic energy": 124.9, "spin–orbit shift": 0.0, "PBE0-D3(BJ) zero-point energy": -7.5, "heating to 298 K": -3.3}, "PBE0-D3(BJ)_entropy_at_298_K_J_per_mol_K": -14, "ωB97M-V_Gibbs_energy_at_1_bar_kJ_per_mol": {"298 K": 118, "500 K": 120, "700 K": 120}, "D3(BJ)_dispersion's_part_of_PBE0's_value_kJ_per_mol": -1.0}, "saddle_in_PBE0-D3(BJ)": {"imaginary_wavenumber_cm⁻¹": 69, "breaking": [{"bond": "C–H", "length_Å": 2.129, "order": 0.1}, {"bond": "Ti–C", "length_Å": 2.646, "order": 0.19}], "forming": [{"bond": "Ti–H", "length_Å": 1.719, "order": 0.7}], "moving_hydrogen's_intrinsic_charge_e": -0.26, "centre's_intrinsic_charge_e": 1.26, "atoms_Å": "Ti 0.000 0.000 0.000; C 0.844 -0.190 -2.932; C 1.133 0.572 -1.652; C 1.272 2.060 -1.902; H -0.107 0.132 -3.362; H 1.620 -0.013 -3.688; H 0.788 -1.271 -2.780; H 2.085 0.196 -1.221; H 0.349 2.465 -2.323; H 2.083 2.275 -2.611; H 1.489 2.624 -0.991; C -2.371 0.245 2.631; C -2.193 -0.544 1.376; C -2.610 -0.141 0.160; H -3.126 -0.239 3.259; H -2.712 1.259 2.423; H -1.458 0.304 3.226; H -1.837 -1.563 1.490; H -1.118 0.815 -1.021; H -2.631 -0.820 -0.683; H -3.099 0.814 0.015; C 0.327 2.386 1.786; C 0.897 0.990 1.603; C 2.417 0.982 1.567; H 0.620 2.831 2.746; H 0.683 3.061 1.004; H -0.766 2.409 1.749; H 0.564 0.344 2.432; H 2.798 1.595 0.746; H 2.850 1.382 2.492; H 2.825 -0.025 1.435; C -0.663 -2.937 -0.700; C 0.356 -2.074 0.025; C 0.740 -2.648 1.380; H -0.292 -3.956 -0.871; H -1.587 -3.038 -0.121; H -0.934 -2.530 -1.679; H 1.269 -2.029 -0.595; H 1.497 -2.047 1.891; H -0.122 -2.717 2.052; H 1.145 -3.665 1.291"}}, "rates": {"method": "Transition-state theory for this one path, with no tunnelling or recrossing. It's capped where the step or its reverse would outrun the collisions of hard spheres 5 Å across. It's the forward rate alone, in the high-pressure limit, so a small molecule at a reactor's pressure can be far slower, and a surface far faster. The rates aren't checked against measurements, and an error of 10 kJ/mol changes one 8-fold at 300 °C. The methods share their entropies, whose error can be tenfold too, and isn't in the spread.", "200 °C": {"log10_of_the_rate_per_s": {"ωB97M-V": -0.2, "PBE0-D3(BJ)": -1.1, "r²SCAN-D4": -0.8, "ωB97M(2)": -0.2, "CCSD(T)": 0.0}, "spread_across_methods_in_powers_of_ten": 1.1, "in_ωB97M-V": {"set_by": "the saddle", "ΔH_kJ_per_mol": 113, "log10_of_the_prefactor_of_exp(−ΔH/RT)_per_s": 12.3}}, "300 °C": {"log10_of_the_rate_per_s": {"ωB97M-V": 2.1, "PBE0-D3(BJ)": 1.4, "r²SCAN-D4": 1.7, "ωB97M(2)": 2.1, "CCSD(T)": 2.3}, "spread_across_methods_in_powers_of_ten": 0.9, "in_ωB97M-V": {"set_by": "the saddle", "ΔH_kJ_per_mol": 113, "log10_of_the_prefactor_of_exp(−ΔH/RT)_per_s": 12.4}}, "400 °C": {"log10_of_the_rate_per_s": {"ωB97M-V": 3.8, "PBE0-D3(BJ)": 3.2, "r²SCAN-D4": 3.4, "ωB97M(2)": 3.8, "CCSD(T)": 3.9}, "spread_across_methods_in_powers_of_ten": 0.8, "in_ωB97M-V": {"set_by": "the saddle", "ΔH_kJ_per_mol": 113, "log10_of_the_prefactor_of_exp(−ΔH/RT)_per_s": 12.5}}}, "species": [{"species": "Ti(iPr)4", "name": "tetraisopropyltitanium", "formula": "C12H28Ti", "spin": "singlet", "starts_relaxed": {"by the learned potential": 32, "by DFT, until clearly higher": 2}, "in_PBE0-D3(BJ)": {"bonds_to_the_centre": [{"ligand": "iPr", "count": 4, "distances_Å": {"Ti–C": 2.083}, "bond_order": 0.81, "relaxed_force_constant_N_per_m": 176, "ligand's_intrinsic_charge_e": -0.34}], "angles_degrees": {"C–Ti–C": [108, 112]}, "centre's_charge_e": {"intrinsic": 1.36, "Bader": 1.88}, "dipole_moment_D": 0.0, "highest_filled_level_eV": -6.48, "orbital_gap_eV": 5.45, "zero_point_energy_kJ_per_mol": 962.8, "entropy_at_298_K_J_per_mol_K": 627, "strongest_harmonic_infrared_bands_[cm⁻¹,km/mol]": [[510, 157], [2967, 99], [3002, 522], [3063, 207], [3104, 102]], "atoms_Å": "Ti 0.000 0.000 0.000; C 0.128 0.380 -3.055; C 0.423 1.071 -1.736; C -0.231 2.442 -1.638; H -0.940 0.164 -3.164; H 0.411 1.004 -3.912; H 0.664 -0.567 -3.154; H 1.514 1.187 -1.621; H -1.319 2.372 -1.732; H 0.111 3.114 -2.436; H -0.017 2.944 -0.689; C -2.555 1.290 1.135; C -2.030 0.034 0.464; C -2.823 -0.336 -0.782; H -3.624 1.209 1.369; H -2.442 2.166 0.488; H -2.035 1.507 2.071; H -2.075 -0.807 1.177; H -2.448 -1.242 -1.267; H -3.881 -0.514 -0.552; H -2.795 0.467 -1.525; C 2.456 1.343 1.285; C 1.041 0.878 1.577; C 0.969 -0.045 2.785; H 2.917 1.818 2.161; H 3.103 0.506 1.006; H 2.492 2.069 0.469; H 0.399 1.756 1.761; H 1.581 -0.940 2.639; H 1.342 0.444 3.694; H -0.051 -0.378 3.001; C -0.034 -3.014 0.636; C 0.563 -1.982 -0.304; C 2.082 -2.056 -0.360; H 0.295 -4.031 0.385; H 0.269 -2.835 1.672; H -1.126 -3.013 0.611; H 0.161 -2.138 -1.319; H 2.516 -1.316 -1.040; H 2.526 -1.892 0.627; H 2.430 -3.040 -0.700"}}, {"species": "TiH(iPr)3", "name": "hydridotriisopropyltitanium", "formula": "C9H22Ti", "spin": "singlet", "starts_relaxed": {"by the learned potential": 36, "by DFT, until clearly higher": 2}, "in_PBE0-D3(BJ)": {"bonds_to_the_centre": [{"ligand": "H", "count": 1, "distances_Å": {"Ti–H": 1.739}, "bond_order": 0.84, "relaxed_force_constant_N_per_m": 155, "ligand's_intrinsic_charge_e": -0.37}, {"ligand": "iPr", "count": 3, "distances_Å": {"Ti–C": 2.063}, "bond_order": 0.83, "relaxed_force_constant_N_per_m": 179, "ligand's_intrinsic_charge_e": -0.31}], "angles_degrees": {"C–Ti–C": [108, 111], "C–Ti–H": [108, 109, 113]}, "centre's_charge_e": {"intrinsic": 1.29, "Bader": 1.87}, "dipole_moment_D": 1.16, "highest_filled_level_eV": -6.59, "orbital_gap_eV": 5.34, "zero_point_energy_kJ_per_mol": 736.5, "entropy_at_298_K_J_per_mol_K": 551, "strongest_harmonic_infrared_bands_[cm⁻¹,km/mol]": [[557, 166], [579, 152], [1645, 435], [3006, 310], [3068, 118]], "atoms_Å": "Ti 0.000 0.000 0.000; H -1.397 -1.035 -0.019; C 1.327 -2.106 -1.472; C 1.460 -0.597 -1.330; C 2.882 -0.135 -1.083; H 1.854 -2.479 -2.358; H 0.285 -2.433 -1.563; H 1.754 -2.620 -0.606; H 1.062 -0.107 -2.236; H 2.953 0.950 -0.975; H 3.291 -0.582 -0.172; H 3.552 -0.423 -1.902; C 1.758 1.143 2.292; C 0.748 0.081 1.916; C 1.220 -1.339 2.195; H 2.032 1.088 3.353; H 1.382 2.152 2.109; H 2.683 1.028 1.720; H -0.207 0.256 2.442; H 1.343 -1.524 3.269; H 2.189 -1.532 1.726; H 0.517 -2.097 1.831; C 0.459 2.866 -1.007; C -0.609 1.893 -0.545; C -1.482 2.446 0.572; H 1.035 2.480 -1.851; H 0.024 3.823 -1.321; H 1.165 3.092 -0.203; H -1.252 1.607 -1.397; H -2.224 1.721 0.922; H -2.038 3.334 0.246; H -0.881 2.746 1.434"}}, {"species": "propene", "name": "propene", "formula": "C3H6", "smiles": "C=CC", "spin": "singlet"}], "run_times": ["search over shapes, conformers and spins, with the learned potential OrbMol-v2, 3 runs (9 to 41 atoms): 18 to 444 s each on 4 vCPUs (AMD EPYC).", "PBE0-D3(BJ) relaxations and vibrations, in the DFT code, 2 runs (32 to 41 atoms): 339 to 518 s each on 16 vCPUs (AMD EPYC).", "single points in four functionals, with PBE0's charges and bond orders, in the DFT code, 3 runs (32 to 41 atoms): 301 to 601 s each on 16 vCPUs (AMD EPYC).", "PBE0-D3(BJ) relaxations and vibrations, in the DFT code (9 atoms): 12 s on 4 vCPUs (AMD EPYC).", "single points in four functionals, with PBE0's charges and bond orders, in the DFT code (9 atoms): 27 s on 4 vCPUs (AMD EPYC).", "CCSD(T) in a triple-zeta basis, and MP2 in a quadruple-zeta one, in the DFT code, 3 runs (32 to 41 atoms): 49 to 118 s each on one H200.", "CCSD(T) in a triple-zeta basis, and MP2 in a quadruple-zeta one, in the DFT code (9 atoms): 7 s on 8 vCPUs (AMD EPYC).", "search for the saddle point, with the learned potential OrbMol-v2 (41 atoms): 2,142 s on 4 vCPUs (AMD EPYC).", "PBE0-D3(BJ) saddle search and vibrations, in the DFT code (41 atoms): 1,446 s on 16 vCPUs (AMD EPYC)."]}